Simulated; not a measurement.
{"formula": "Al8SbAs7", "space_group": "F-43m", "property": "a dopant's or impurity's charge states, levels and formation energy", "of": {"defect": "interstitial Mn"}, "series": ["Guests between the atoms in Al8SbAs7 (F-43m)", "Mn between the atoms in different crystals"], "results": {"r²SCAN": {"method": {"name": "r²SCAN supercell at one k-point, searched from several starting structures in PBEsol, corrected for its size, and set against HSE06's band edges, with the energies of the states that are stable or nearly so from a larger supercell of 128 atoms at four k-points", "program": "VASP 6.6.1 for the supercells and the alignment of the band edges, and our DFT code for the host's permittivities, gap in HSE06 and competing phases, with our own scripts for the search, the relaxations and the size correction", "known_error": "As it's run here, against 10 measured levels of interstitials (all in Si or Ge), this method was 0.08 eV off on average, or 7% of the gap (18% at worst), where guessing mid-gap is 27% off. Any that it didn't find in the gap (2) count as at its edge. That passed our mark. The tests of the method as it's run here weren't blind: the calculation, and our rules for which values count, were refined after results on those cases had been seen, though nothing was fitted to them. Formation energies were checked only for 8 interstitial 3d metals in Si, and were 0.43 eV (16%) from measured ones on average, and mostly too low.", "formation_energies": "They are VASP's, all lowered by 0.02 eV, which is our DFT code's difference from it on single points at a charge of +2, each with its own elements. That is because VASP's PAW files here are lighter."}, "values": {"host_band_gap_in_HSE06_eV": 1.65, "stable_charges": [2, 1, 0], "transition_levels": [{"charges": "+2/+1", "above_valence_band_eV": 1.12, "below_conduction_band_eV": 0.53}, {"charges": "+1/0", "above_valence_band_eV": 1.61, "below_conduction_band_eV": 0.04}], "formation_energy_with_fermi_level_at_valence_band_top_eV": {"+2": 0.04, "+1": 1.16, "0": 2.77, "-1": 4.8}, "formation_energy_with_fermi_level_in_mid_gap_eV": 1.69, "growth_for_these_energies": {"favours_the_defect": "most", "chemical_potentials_from_elements_at_0_K_eV": {"Mn": -0.43}, "in_equilibrium_with": ["the phases into which the crystal would decompose, in its place", "solid AlSb from the Materials Project", "solid MnSb from the Materials Project", "solid MnAl from the Materials Project"]}, "unpaired_electrons": {"+2": 5, "+1": 4, "0": 3}}, "bader_charges": {"method": "Bader's partition of r²SCAN's density in our DFT code, on VASP's structures and spins, in units of e. They are usually much smaller than formal charges.", "by_the_cell's_charge": {"+2": {"guest": 0.84, "nearest_neighbours": [{"element": "Al", "count": 6, "mean_charge": 2.06, "in_the_perfect_crystal": 2.08}, {"element": "Sb", "count": 1, "mean_charge": -1.83, "in_the_perfect_crystal": -1.97}, {"element": "As", "count": 3, "mean_charge": -2.01, "in_the_perfect_crystal": -2.09}]}, "+1": {"guest": 0.65, "nearest_neighbours": [{"element": "Al", "count": 5, "mean_charge": 2.05, "in_the_perfect_crystal": 2.08}, {"element": "Sb", "count": 1, "mean_charge": -1.88, "in_the_perfect_crystal": -1.97}, {"element": "As", "count": 3, "mean_charge": -2.08, "in_the_perfect_crystal": -2.09}]}, "0": {"guest": 0.36, "nearest_neighbours": [{"element": "Al", "count": 3, "mean_charge": 2.02, "in_the_perfect_crystal": 2.09}, {"element": "Sb", "count": 1, "mean_charge": -1.94, "in_the_perfect_crystal": -1.97}, {"element": "As", "count": 3, "mean_charge": -2.09, "in_the_perfect_crystal": -2.09}]}}}, "second_code": {"method": "Our DFT code repeated the stable states in r²SCAN as single points on VASP's structures and spins, with its own PAW files and its own energies of the elements. It then searched each for a lower electronic state, with the spin free and the atoms held. The structures, the band edges, any change in a larger supercell and any hydrogen-like estimate are taken from the first calculation, so those aren't checked.", "levels_above_valence_band": {"(+2/+1)": {"VASP_eV": 1.12, "dft_eV": 1.12, "difference_as_percent_of_the_gap": 0.3}, "(+1/0)": {"VASP_eV": 1.61, "dft_eV": 1.62, "difference_as_percent_of_the_gap": 0.4}}, "formation_energy_from_the_elements_in_mid_gap": {"VASP_eV": 1.29, "dft_eV": 1.27, "difference_as_percent": -1.4}, "search_by_charge": {"+2": "It found no state more than 0.05 eV lower.", "+1": "It found no state more than 0.05 eV lower.", "0": "It found no state more than 0.05 eV lower."}}}, "HSE06": {"method": {"name": "HSE06 supercell at one k-point, with the atoms relaxed from where r²SCAN left them after a search in PBEsol, and corrected for its size, with r²SCAN's changes of energy in a larger supercell of 128 atoms at four k-points", "program": "Our DFT code, after the semilocal runs in VASP 6.6.1, with our own scripts for the search, the relaxations and the size correction", "known_error": "As it's run here, against 9 measured levels of interstitials (all in Si or Ge), this method was 0.13 eV off on average, or 12% of the gap (28% at worst), where guessing mid-gap is 26% off. Any that it didn't find in the gap (2) count as at its edge. That missed our pass mark, since it lacked over a fifth of the levels. It gave no value for 1 more. The tests of the method as it's run here weren't blind: the calculation, and our rules for which values count, were refined after results on those cases had been seen, though nothing was fitted to them."}, "values": {"host_band_gap_eV": 1.66, "stable_charges": [2, 1, 0], "further_charges_may_be_stable": true, "transition_levels": [{"charges": "+2/+1", "above_valence_band_eV": 1.2, "below_conduction_band_eV": 0.47}, {"charges": "+1/0", "above_valence_band_eV": null, "below_conduction_band_eV": null}], "capture_of_a_carrier": {"check_of_the_relaxation_energy": {"method": "r²SCAN in VASP, on its own structures, corrected for each cell's size", "in_the_first_supercell_at_one_k_point_eV": 0.17, "in_128_atoms_with_four_k_points_eV": 0.19}, "charge_before": 1, "captures": "hole", "zero_phonon_line_eV": 1.2, "relaxation_energy_eV": 0.19, "mean_phonon_energy_meV": 35, "huang_rhys_factor": 5.3, "classical_barrier_to_nonradiative_capture_eV": 1.35, "emission_peak_if_radiative_eV": 1.01, "emission_width_at_300_K_eV": 0.25}}}, "DD-RSH-CAM": {"method": {"name": "DD-RSH-CAM supercell at one k-point, with the atoms relaxed from where r²SCAN left them after a search in PBEsol, and also from where the other hybrid did, and corrected for its size, with r²SCAN's changes of energy in a larger supercell of 128 atoms at four k-points", "program": "Our DFT code, after the semilocal runs in VASP 6.6.1, with our own scripts for the search, the relaxations and the size correction", "known_error": "As it's run here, against 9 measured levels of interstitials (all in Si or Ge), this method was 0.23 eV off on average, or 20% of the gap (54% at worst), and mostly too high, where guessing mid-gap is 26% off. Any that it didn't find in the gap (2) count as at its edge. That missed our pass mark, since it lacked over a fifth of the levels. It gave no value for 1 more. The tests of the method as it's run here weren't blind: the calculation, and our rules for which values count, were refined after results on those cases had been seen, though nothing was fitted to them."}, "values": {"host_band_gap_eV": 1.78, "stable_charges": [2, 1, 0], "further_charges_may_be_stable": true, "transition_levels": [{"charges": "+2/+1", "above_valence_band_eV": 1.41, "below_conduction_band_eV": 0.37, "doubt": "One of its states may have a widely spread carrier, so it is less sure"}, {"charges": "+1/0", "above_valence_band_eV": null, "below_conduction_band_eV": null}]}}}, "formation_energy_from_the_elements_in_mid_gap": {"about": "The guest comes from its element at 0 K, and any atom that it replaces returns to its own, so no compound limits their chemical potentials. The Fermi level is in the middle of HSE06's gap, and each method has its own lowest charge there. The elements have r²SCAN's structures and magnetic orders in each method, but for weak moments and moves worth under 0.05 eV, and any change that r²SCAN found in a larger supercell is added in each. Unless it's noted otherwise, the r²SCAN and rev-vdW-DF2 values are VASP's, shifted by our DFT code's difference from it on single points in r²SCAN. The HSE06 value comes from the same code and supercells as its levels, with no dispersion forces. The rev-vdW-DF2 value comes from single points in VASP on r²SCAN's structures and spins, at each charge within 0.5 eV of the lowest in r²SCAN. HSE06's and rev-vdW-DF2's formation energies haven't been checked against measurements. HSE06's value rests on elemental Mn, and a hybrid is poorly suited to a magnetic metal.", "r²SCAN": {"program": "VASP, shifted towards our DFT code", "charge": 2, "energy_eV": 1.27}, "HSE06": {"program": "our DFT code", "charge": 2, "energy_eV": 0.84, "by_charge_with_fermi_level_at_valence_band_top_eV": {"+2": -0.82, "+1": 0.37}}, "rev-vdW-DF2": {"program": "VASP, shifted towards our DFT code", "charge": 2, "energy_eV": 1.84}, "agreement": {"on_the_sign": "they agree", "spread_eV": 1.0, "spread_as_percent_of_the_mean_size": 76}}, "explaining_quantities": {"about": "These are for the first supercell, and the charges that came out stable, except those whose energy is only an estimate. Each functional relaxes from the last one's structure, and stops once it's predicted to gain under 8 meV more (16 in r²SCAN, after its first step), so distances may be a few hundredths of an Å off its own minimum, or still the last one's. One k-point can split bonds that should be equal, by as much as 6% for a soft centre in a narrow gap, and so a splitting of that size doesn't show a real distortion. A guest's move off its site may be false too. Orbitals are Kohn–Sham ones at the supercell's one k-point, which misses the band edges, and count from that functional's own valence-band top with no correction for the cell's charge, so they aren't transition levels. The nearest atoms needn't all be bonded.", "host_band_edges_on_r²SCAN's_structure_with_the_mean_potentials_aligned": {"r²SCAN": {"valence_band_top_eV": 0.0, "conduction_band_bottom_eV": 1.37}, "HSE06": {"valence_band_top_eV": -0.25, "conduction_band_bottom_eV": 1.4}}, "host_static_permittivity_in_r²SCAN_principal_values": [10.5, 10.5, 10.5], "r²SCAN": {"moments_and_shares": "within VASP's atomic spheres", "by_charge": {"+2": {"nearest_atoms_Å": {"As": [2.52, 2.52, 2.53], "Sb": [2.64], "Al": [2.97, 2.97, 2.98, 2.99, 3.0, 3.01]}, "largest_move_of_a_host_atom_Å": 0.19, "the_cell's_moment_μB": 5, "moment_on_the_guest_μB": 4.07, "highest_filled_orbital": {"eV": -0.2, "percent_on_the_guest": 4}, "lowest_empty_orbital": {"eV": 1.34, "percent_on_the_guest": 69}}, "+1": {"nearest_atoms_Å": {"As": [2.49, 2.53, 2.54], "Sb": [2.66], "Al": [2.87, 2.89, 2.89, 3.03, 3.04, 3.05]}, "largest_move_of_a_host_atom_Å": 0.11, "the_cell's_moment_μB": 4, "moment_on_the_guest_μB": 3.76, "highest_filled_orbital": {"eV": 1.14, "percent_on_the_guest": 63}, "lowest_empty_orbital": {"eV": 1.58, "percent_on_the_guest": 64}}, "0": {"nearest_atoms_Å": {"As": [2.5, 2.52, 2.53], "Al": [2.54, 2.85, 2.86, 3.09, 3.09], "Sb": [2.74]}, "largest_move_of_a_host_atom_Å": 0.19, "the_cell's_moment_μB": 3, "moment_on_the_guest_μB": 3.4, "highest_filled_orbital": {"eV": 1.29, "percent_on_the_guest": 67}, "lowest_empty_orbital": {"eV": 1.86, "percent_on_the_guest": 11}}}}, "HSE06": {"moments_and_shares": "Hirshfeld's and Voronoi's, in our DFT code", "by_charge": {"+2": {"nearest_atoms_Å": {"As": [2.53, 2.53, 2.53], "Sb": [2.65], "Al": [2.98, 2.99, 2.99, 2.99, 3.0, 3.0]}, "largest_move_of_a_host_atom_Å": 0.2, "the_cell's_moment_μB": 5, "moment_on_the_guest_μB": 4.24, "highest_filled_orbital": {"eV": -0.23, "percent_on_the_guest": 1}, "lowest_empty_orbital": {"eV": 1.81, "percent_on_the_guest": 18}}, "+1": {"nearest_atoms_Å": {"As": [2.52, 2.53, 2.54], "Sb": [2.66], "Al": [2.85, 2.88, 2.88, 3.05, 3.06, 3.06]}, "largest_move_of_a_host_atom_Å": 0.12, "the_cell's_moment_μB": 4, "moment_on_the_guest_μB": 3.92, "highest_filled_orbital": {"eV": 1.28, "percent_on_the_guest": 30}, "lowest_empty_orbital": {"eV": 2.06, "percent_on_the_guest": 14}}}}, "DD-RSH-CAM": {"moments_and_shares": "Hirshfeld's and Voronoi's, in our DFT code", "by_charge": {"+2": {"nearest_atoms_Å": {"As": [2.55, 2.55, 2.55], "Sb": [2.67], "Al": [2.99, 2.99, 3.0, 3.0, 3.0, 3.01]}, "largest_move_of_a_host_atom_Å": 0.21, "the_cell's_moment_μB": 5, "moment_on_the_guest_μB": 4.47, "highest_filled_orbital": {"eV": -0.26, "percent_on_the_guest": 1}, "lowest_empty_orbital": {"eV": 2.01, "percent_on_the_guest": 7}}, "+1": {"nearest_atoms_Å": {"As": [2.54, 2.55, 2.55], "Sb": [2.68], "Al": [2.9, 2.93, 2.93, 3.05, 3.06, 3.06]}, "largest_move_of_a_host_atom_Å": 0.16, "the_cell's_moment_μB": 4, "moment_on_the_guest_μB": 4.38, "highest_filled_orbital": {"eV": 1.48, "percent_on_the_guest": 9}, "lowest_empty_orbital": {"eV": 2.21, "percent_on_the_guest": 8}}}}}, "structure": {"host": {"relaxed_in": "r²SCAN", "relaxed_by": "our DFT code", "cell": {"a": 11.485}, "sites": [["Al", "16e", 0.13, 0.13, 0.13], ["Al", "16e", 0.6246, 0.6246, 0.6246], ["Sb", "4a", 0, 0, 0], ["As", "4b", 0.5, 0.5, 0.5], ["As", "24g", 0.5005, 0.25, 0.25]], "starting_structure": "an ordered model of a disordered alloy, made by putting other elements into a structure from the Materials Project or the Crystallography Open Database and relaxing it with the learned potential PET-OMat"}, "defect_in_r²SCAN": {"supercell_vectors_Å": [[0.0, 11.485, 0.0], [-11.485, 0.0, 0.0], [0.0, 0.0, 11.485]], "the_16_nearest_atoms_from_the_guest_by_charge_Å": {"+2": [["As", 1.47, -1.42, -1.48], ["As", 1.47, 1.48, 1.42], ["As", -1.43, 1.48, -1.47], ["Sb", -1.53, -1.52, 1.52], ["Al", 0.05, -2.97, -0.06], ["Al", 0.05, 0.07, 2.97], ["Al", -2.98, 0.07, -0.06], ["Al", 2.99, 0.03, -0.02], ["Al", 0.01, 0.03, -3.0], ["Al", 0.01, 3.01, -0.02], ["As", 1.44, -4.29, 1.44], ["As", 1.44, -1.44, 4.3], ["As", -1.45, -4.29, -1.45], ["As", -1.45, 1.46, 4.3], ["As", -4.3, -1.43, -1.45], ["As", -4.31, 1.46, 1.44]], "+1": [["As", -1.41, -1.4, 1.5], ["As", 1.53, -1.43, -1.43], ["As", -1.43, 1.53, -1.43], ["Sb", 1.54, 1.55, 1.51], ["Al", -0.01, 0.0, -2.87], ["Al", 0.02, -2.89, -0.01], ["Al", -2.89, 0.03, -0.01], ["Al", 0.0, 0.01, 3.03], ["Al", 3.04, -0.02, -0.04], ["Al", -0.03, 3.05, -0.04], ["As", -1.41, -4.28, -1.42], ["As", 1.46, 1.46, -4.25], ["As", -4.28, -1.41, -1.42], ["As", 1.47, -4.25, 1.46], ["As", -1.42, -1.41, -4.29], ["As", -4.26, 1.48, 1.46]], "0": [["As", -1.33, -1.65, 1.32], ["As", -1.47, 1.22, -1.65], ["As", 1.66, 1.22, 1.47], ["Al", 0.06, 2.54, -0.06], ["Sb", 1.55, -1.64, -1.55], ["Al", 0.13, -0.19, 2.84], ["Al", -2.85, -0.19, -0.13], ["Al", 3.08, -0.15, 0.01], ["Al", -0.02, -0.16, -3.09], ["Al", 0.04, -3.2, -0.05], ["As", -1.34, 4.05, 1.33], ["As", 1.49, 4.03, -1.5], ["As", -1.35, 1.22, 4.22], ["As", -4.23, 1.22, 1.34], ["Al", -2.78, 2.64, 2.77], ["As", 1.53, -1.69, 4.22]]}}}, "notes": {"on all the methods": ["Charges from +5 to −1 were calculated, in a supercell of 64 atoms whose images lie 11.5 Å apart. There, at one mean-value k-point, away from Γ, VASP relaxed 185 defect structures with PBEsol, and then, with r²SCAN, the best at each charge that the defect held. A relaxation stops, often at its first step in the second functional, once it is predicted to gain under 4 meV more in the first or 8 meV in the second (16 after its first step), and that gain is counted. One that runs out of steps may have up to 50 meV left. The size correction (after Kumagai and Oba) uses a static permittivity of 10.5. Of the structures in PBEsol, 96 began from random places, at charges of +2, +1, 0 and −1. An earlier best structure at each such charge was also relaxed further in PBEsol, towards a tolerance of 0.2 meV. Where PBEsol left other forms near the best there, the lowest few were relaxed in r²SCAN too. Last, two in PBEsol began from the best structure of a nearby charge. That stage, with its finds carried to nearby charges, lowered the first supercell's own state by 0.19 eV at +3, 0.41 eV at +2, 0.10 eV at +1 and 0.17 eV at 0. Since the first supercell's size can decide between close structures, three more of them, at a charge of 0, were relaxed in r²SCAN in a larger one too. No clearly lower state came of that.", "Only its likeliest places and some random ones were calculated, so a lower one may have been missed.", "A guest that takes a host atom's site, and leaves that atom between the others, can count as this defect too, but the search often misses such forms. The values aren't compared with those of the two as separate defects, which may cost less.", "Only the nearest neighbours are listed, so longer bonds may be left out.", "Every value leaves out spin–orbit coupling, which in r²SCAN narrows the host's gap by 0.13 eV (9%).", "The host was relaxed with its symmetry kept. On a coarser k-mesh that both codes took, VASP's gap with the supercell's PAW files differs from our DFT code's in HSE06 by +0.020 eV (+1.2%), and in DD-RSH-CAM by +0.085 eV (+4.8%). The conduction-band bottom is set by our DFT code's gap, so depths below it from VASP's cells would change by as much against VASP's own.", "DD-RSH-CAM's share of exact exchange comes from the electronic permittivity in r²SCAN, and wasn't made self-consistent. Fitted to the screening in the random-phase approximation on r²SCAN's bands, its inverse range is 1.18 Å⁻¹.", "The search can still miss a lower structure. In 91 settled defects of a random sample, twelve further random starting structures at each charge that they held lowered the least energy at some Fermi level by over 0.1 eV in 11, in r²SCAN's first supercell. The median of those falls was 0.4 eV (17% of the gap), and the largest 1.9 eV. Counting unstable charges too, 27 of 424 states fell by over 0.1 eV. This record's search had one more round than was tested there, and how often that still misses a structure wasn't measured.", "At a charge of +3, +2, +1 and 0, the search's last stage replaced its earlier state, for a gain of under 0.5 eV. That earlier state could still be the lower in a larger supercell or a hybrid.", "To scale any error here, 0.1 eV is 6% of this crystal's gap in HSE06. The tests and other runs of ours that the methods' notes cite mostly used earlier builds of the programs."], "on r²SCAN": ["Aligned by the mean electrostatic potential, HSE06's valence-band top lies 0.25 eV below r²SCAN's, and its conduction-band bottom 0.03 eV above r²SCAN's, whose gap is 1.37 eV with the supercell's settings. Unless it is said below, a deep level stays put while those edges move, so its depth changes by that edge's shift.", "With r²SCAN, VASP also relaxed the states that are stable or nearly so in a larger supercell, of 128 atoms whose images lie 16.2 Å apart, and corrected them likewise. That changed their energies by +0.02 eV at +2, +0.02 eV at +1 and +0.08 eV at 0. In that cell they and the perfect crystal were last relaxed with four k-points in place of one, which by itself changed their energies by up to 0.01 eV. The results include those changes, while the structures and the relaxation that follows a capture are the first cell's. Any other charge takes the change of the nearest one that was repeated. Counting from the valence-band top, the first cell alone gave (+2/+1) at 1.13 eV; (+1/0) at 1.54 eV.", "No negative state was found to be stable in the gap (though the crossing (0/−1) lies only 0.38 eV inside the conduction band).", "At a charge of +2, with five unpaired electrons and 93% of the atoms' spin on one Mn, it has 3 As at 2.52 Å, 1 Sb at 2.64 Å and 6 Al at 2.97 to 3.01 Å. At a charge of +1, with four unpaired electrons and 94% of the atoms' spin on one Mn, it has 3 As at 2.49 to 2.54 Å, 1 Sb at 2.66 Å and 5 Al at 2.87 to 3.04 Å. At a charge of 0, with three unpaired electrons and 94% of the atoms' spin on one Mn, it has 3 As at 2.50 to 2.53 Å, 3 Al at 2.54 to 2.86 Å and 1 Sb at 2.74 Å.", "These energies put the crystal 20 meV per atom above its competing phases of other formulas, which is within the functional's error, so it is taken as level with them, which narrows the chemical potentials' range or fixes them. From its element at 0 K, whatever else that would form, it costs 0.43 eV less.", "The atoms then move, by 1.7 amu^½ Å in mass-weighted distance, and give 0.17 eV to phonons, so the emission peaks at 0.95 eV. Of that relaxation, 0.04 eV is the correction for the cell's size, mostly for the ions' polarisation beyond it. The motion and its forces are only those within the cell. By the forces that set off that motion, the phonons' mean energy is 34 meV, and so the Huang–Rhys factor is 5.0. That makes the band 0.18 eV wide at half its height in the cold, and 0.24 eV at 300 K. The two states' parabolas cross 1.3 eV up, which is the classical barrier to capture without light. Any error in HSE06's gap passes into these energies. Stiff modes rule the phonons' mean energy, so the Huang–Rhys factor is a lower bound. This isn't the light of a transition within Mn's own d or f shells, which wasn't calculated. In our tests of an earlier version of this method in GaN, emission peaks were 0.15 to 0.9 eV too low, or 4 to 26% of its gap.", "Where Mn has a partly filled d or f shell, its levels are less sure, since r²SCAN misplaces such a shell.", "No formation energy is given at a charge of +5 or +3, where the spin that lay lowest in PBEsol had some of its charge in a band, so that the one that was kept may be an excited state.", "The chemical potentials rest on energies at 0 K in r²SCAN, by our DFT code, of the elements, the host and any competing phases, each relaxed within its symmetry and searched for lower magnetic states in small cells. Those phases were picked from lists of known and predicted crystals by earlier calculations and learned potentials' estimates, so one may have been missed. Unmeasured cells that seem to be only the host with a little of the guest weren't counted."], "on HSE06": ["Our DFT code then relaxed the perfect cell and eight of the defect's structures in HSE06, on the same lattice. The perfect cell's atoms moved by up to 0.01 Å, which gained 0.00 eV, and the defect's structures were given the same moves beforehand. The valence-band top and the gap of 1.66 eV are HSE06's by our DFT code for the crystal's own cell, whose atoms were relaxed likewise, but on a k-mesh and with its symmetry kept. That widened the gap by 0.01 eV.", "At each structure's end our DFT code searched for a lower electronic state, with the net spin free. The atoms were held in that search, so it can miss a state that is lower only once they have moved. At a charge of +5 it found a state 3.08 eV lower, with a net moment of 4.0 μB, which isn't counted, since a carrier is in a band or a wide orbital there, which gains too much by exchange with itself in so small a cell.", "With r²SCAN, VASP also relaxed the states that are stable or nearly so in a larger supercell, of 128 atoms whose images lie 16.2 Å apart, and corrected them likewise. That changed their energies by +0.02 eV at +2, +0.02 eV at +1 and +0.08 eV at 0. In that cell they and the perfect crystal were last relaxed with four k-points in place of one, which by itself changed their energies by up to 0.01 eV. HSE06 wasn't run in that cell, and its energies at those charges are given the same changes. Any other charge takes the change of the nearest one that was repeated.", "As the Fermi level rises through the gap, the defect's charge goes from +2 to +1, then 0. (+2/+1) lies 1.20 eV above the valence-band top and 0.47 eV below the conduction-band bottom. (+1/0) isn't settled: at a charge of 0, a further electron may well be held like the one before it, but this method can't show by how much. It isn't known whether the defect can turn negative.", "At a charge of +2, with five unpaired electrons and 85% of the atoms' spin on one Mn, it has 3 As at 2.53 Å, 1 Sb at 2.65 Å and 6 Al at 2.99 Å. At a charge of +1, with four unpaired electrons and 89% of the atoms' spin on one Mn, it has 3 As at 2.53 Å, 1 Sb at 2.66 Å and 6 Al at 2.85 to 3.06 Å.", "In HSE06 some of the charge is in a band at a charge of +3, so that state is left out.", "The defect's own relaxation in HSE06 gained 0.08 eV at +5, 0.02 eV at +2, 0.03 eV at +1, 0.03 eV at 0 and 0.03 eV at −1.", "At a charge of +1 the defect can capture a hole from the valence-band top, which frees 1.20 eV. The atoms then move, by 1.7 amu^½ Å in mass-weighted distance, and give 0.19 eV to phonons, so the emission peaks at 1.01 eV. Of that relaxation, 0.04 eV is the correction for the cell's size, mostly for the ions' polarisation beyond it. The motion and its forces are only those within the cell. By the forces that set off that motion, the phonons' mean energy is 35 meV, and so the Huang–Rhys factor is 5.3. That makes the band 0.19 eV wide at half its height in the cold, and 0.25 eV at 300 K. The two states' parabolas cross 1.4 eV up, which is the classical barrier to capture without light. Any error in HSE06's gap passes into these energies. Stiff modes rule the phonons' mean energy, so the Huang–Rhys factor is a lower bound. This isn't the light of a transition within Mn's own d or f shells, which wasn't calculated. This hybrid's light, as it's calculated here, wasn't checked against measurement.", "Where Mn has a partly filled d or f shell, its levels are less sure, since its starting structures and spins come from semilocal functionals, and a hybrid too can misplace such a shell.", "These further numbers aren't settled. By HSE06's own states, at +5, +3, +2, +1, 0 and −1, (+1/0) lies 0.08 eV inside the conduction band."], "on DD-RSH-CAM": ["Our DFT code then relaxed the perfect cell and nine of the defect's structures in DD-RSH-CAM, on the same lattice. The perfect cell's atoms moved by up to 0.01 Å, which gained 0.00 eV, and the defect's structures were given the same moves beforehand. The valence-band top and the gap of 1.78 eV are DD-RSH-CAM's by our DFT code for the crystal's own cell, whose atoms were relaxed likewise, but on a k-mesh and with its symmetry kept. That hardly changed the gap. DD-RSH-CAM's share of exact exchange falls from 100% at short range to 12% at long range, which is the inverse of the crystal's electronic permittivity, and is half way between at 0.4 Å.", "A carrier is widely spread in the hybrid. Such an electron's level is less sure, and for interstitial 3d metals in Si has come out too shallow.", "At each structure's end our DFT code searched for a lower electronic state, with the net spin free. The atoms were held in that search, so it can miss a state that is lower only once they have moved. For the states that count it found none more than 0.03 eV lower.", "At a charge of 0 the defect was also relaxed from the structure and spin that it has in HSE06, which gave no clearly lower state that it holds tightly.", "With r²SCAN, VASP also relaxed the states that are stable or nearly so in a larger supercell, of 128 atoms whose images lie 16.2 Å apart, and corrected them likewise. That changed their energies by +0.02 eV at +2, +0.02 eV at +1 and +0.08 eV at 0. In that cell they and the perfect crystal were last relaxed with four k-points in place of one, which by itself changed their energies by up to 0.01 eV. DD-RSH-CAM wasn't run in that cell, and its energies at those charges are given the same changes. Any other charge takes the change of the nearest one that was repeated.", "As the Fermi level rises through the gap, the defect's charge goes from +2 to +1, then 0. (+2/+1) lies 1.41 eV above the valence-band top and 0.37 eV below the conduction-band bottom. (+1/0) isn't settled: at a charge of 0, a further electron may well be held like the one before it, but this method can't show by how much. It isn't known whether the defect can turn negative.", "That puts (+2/+1) 0.53 eV and (+1/0) 0.04 eV below HSE06's conduction-band bottom.", "At a charge of +2, with five unpaired electrons and 89% of the atoms' spin on one Mn, it has 3 As at 2.55 Å, 1 Sb at 2.67 Å and 6 Al at 3.00 Å. At a charge of +1, with four unpaired electrons and 85% of the atoms' spin on one Mn, it has 3 As at 2.55 Å, 1 Sb at 2.68 Å and 6 Al at 2.90 to 3.06 Å.", "In DD-RSH-CAM some of the charge is in a band at a charge of +5 and +3, so those are left out.", "The defect's own relaxation in DD-RSH-CAM gained 0.04 eV at +2, 0.08 eV at +1, 0.20 eV at 0 and 0.81 eV at −1. At a charge of +1 a carrier has a wide orbital, which in so small a cell gains up to 0.19 eV too much by exchange with itself, so it may be bound that much less.", "The following capture's numbers are only for information, and aren't settled, since a carrier has a wide orbital, which so small a cell confines. At a charge of +1 the defect can capture a hole from the valence-band top, which frees 1.41 eV. The atoms then move, by 1.2 amu^½ Å in mass-weighted distance, and give 0.13 eV to phonons, so the emission peaks at 1.28 eV. Of that relaxation, 0.03 eV is the correction for the cell's size, mostly for the ions' polarisation beyond it. The motion and its forces are only those within the cell. By the forces that set off that motion, the phonons' mean energy is 36 meV, and so the Huang–Rhys factor is 3.6. That makes the band 0.16 eV wide at half its height in the cold, and 0.21 eV at 300 K. The two states' parabolas cross 3.1 eV up, which is the classical barrier to capture without light. Any error in DD-RSH-CAM's gap passes into these energies.", "Where Mn has a partly filled d or f shell, its levels are less sure, since its starting structures and spins come from semilocal functionals, and a hybrid too can misplace such a shell.", "These further numbers aren't settled. By DD-RSH-CAM's own states, at +5, +3, +2, +1, 0 and −1, (+1/0) lies 0.12 eV inside the conduction band. The energy of so spread an electron depends on the cell. At its one k-point, the perfect crystal's lowest empty level lies 0.48 eV above the conduction-band bottom, and the electron gains up to 0.19 eV by exchange with itself."]}, "run_times": ["HSE06 single point, with a search for lower states, in our DFT code, 2 runs (64 to 65 atoms): 387 to 457 s each on 8 vCPUs (Intel Xeon).", "HSE06 relaxation, with a search for lower states, in our DFT code, 10 runs (64 to 65 atoms): 137 to 1,926 s each on 8 vCPUs (AMD EPYC, Intel Xeon).", "HSE06 band edges of the host in our DFT code, 2 runs (16 atoms): 43 s each on 16 vCPUs (Intel Xeon).", "HSE06 relaxation of the host's own cell in our DFT code (16 atoms): 30 s on 8 vCPUs (AMD EPYC).", "DD-RSH-CAM single point, with a search for lower states, in our DFT code, 2 runs (64 to 65 atoms): 509 to 1,081 s each on 8 vCPUs (Intel Xeon).", "DD-RSH-CAM relaxation, with a search for lower states, in our DFT code, 11 runs (64 to 65 atoms): 352 to 3,117 s each on 8 vCPUs (AMD EPYC, Intel Xeon).", "DD-RSH-CAM band edges of the host in our DFT code (16 atoms): 89 s on 16 vCPUs (Intel Xeon).", "DD-RSH-CAM relaxation of the host's own cell in our DFT code (16 atoms): 45 s on 8 vCPUs (AMD EPYC).", "HSE06 single point of a reference in our DFT code (29 atoms): 716 s on 8 vCPUs (AMD EPYC).", "r²SCAN single point, with a search for lower states, in our DFT code, 4 runs (64 to 65 atoms): 79 to 304 s each on 8 vCPUs (Intel Xeon).", "r²SCAN single point of a reference in our DFT code (29 atoms): 75 s on 8 vCPUs (AMD EPYC)."]}